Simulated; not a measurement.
{"formula": "RbSn2Cl5", "space_group": "I4/mcm", "property": "large polarons", "method": {"name": "r²SCAN+rVV10, by Fröhlich's model and Feynman's solution of it, from the band masses, the Born charges and the vibrations at Γ, with the response to a field in r²SCAN", "program": "dft", "known_error": "In our tests on six simple semiconductors and halides, the electrons' coupling lay within 20% of the value that follows from measurements in five (listed by Devreese, arXiv:cond-mat/0004497) and was half of it in CuCl (whose measured phonon we took from memory), and holes, edges of d or f bands and compounds of Pb, Bi or Po weren't tested."}, "notes": ["The values leave out spin–orbit coupling.", "The remaining notes are on the crystal's structure and ground state.", "The gap of a halide in r²SCAN+rVV10 is typically 25 to 35% too narrow, by our tests."], "caution": "Some of these results are doubtful; see the notes after them.", "structure": {"cell": {"a": 7.99, "c": 14.056}, "sites": [["Rb", "4a", 0, 0, 0.25], ["Sn", "8h", 0.1751, 0.6751, 0], ["Cl", "4c", 0, 0, 0], ["Cl", "16l", 0.1669, 0.6669, 0.3665]], "relaxed_in": "r²SCAN+rVV10", "starting_structure": "a calculated one from the Materials Cloud three-dimensional crystals database, as copied in the data set Massive Atomic Diversity"}, "values": {"electron_frohlich_coupling": null, "electron_polaron_binding_meV": null, "electron_polaron_mass_m_e": null, "hole_frohlich_coupling": null, "hole_polaron_binding_meV": null, "hole_polaron_mass_m_e": null, "mean_longitudinal_polar_phonon_meV": null}, "ground_state": {"method": "r²SCAN+rVV10", "program": "dft", "energy_above_hull_meV_per_atom": 0, "magnetic_order": "none"}, "notes_on_the_results": {"notes": ["A vibration at Γ is too near zero to tell whether the crystal would distort. It lies at 14i cm⁻¹, and its kinetic energy is 57% Sn and 37% Cl. The model can't be solved with that vibration. ε∞, which doesn't depend on the vibrations, is 3.92."]}, "run_times": {"this_property": ["r²SCAN+rVV10 finite-difference Γ-point phonons with their ground state (16 atoms, 3×3×3 k-mesh): 37 s on 16 vCPUs (AMD EPYC).", "r²SCAN DFPT permittivity and Born charges with their ground state (16 atoms, 3×3×3 k-mesh, further k-points of its own for the field's response): 33 s on 16 vCPUs (AMD EPYC).", "r²SCAN+rVV10 single point with band energies, 2 runs (16 atoms, 3×3×3 k-mesh): 10 s (bands at 49 k-points) and 20 s (bands at 92 k-points) on 16 vCPUs (AMD EPYC).", "r²SCAN+rVV10 single point with band energies, 4 runs (16 atoms, 3×3×3 k-mesh): from 8 s (bands at 1 k-point) to 9 s (bands at 5 k-points) on 4 vCPUs (AMD EPYC), summing to 35 s.", "Together these used 29 vCPU-minutes."]}}